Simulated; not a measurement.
{"formula": "HoPt2Si", "space_group": "Pnma", "property": "relaxed structure and formation energy", "method": {"name": "r²SCAN", "program": "our DFT code", "known_error": "On compounds of trivalent lanthanides with 4f in the core in our tests, it missed measured volumes by 1.5% and five formation enthalpies by 0.1 eV per atom on average. Its competing phases and elements may have used one too. Put on one zero, their energies agreed within 0.13 meV per atom in nine of ten, but about one magnetic run in fifty ended in another state."}, "notes": ["A learned potential took the relaxation's first steps, and DFT finished it. No distortion of lower symmetry was looked for, except any that an order of spins or orbitals brings, so the crystal may be unstable against one.", "The values with spin–orbit coupling rest on a further run, with no atom moved. All the others leave it out. In our tests on six compounds, our DFT code and VASP differed by 0.01 eV per atom on average in the coupling's effect on the formation energy. The coupling's change in the states at the Fermi level is from a coarse mesh of k-points, which in our tests left it up to 0.06 per eV per atom off.", "The hull is built from a list of measured and predicted phases of these elements, in the same method. Most of those were relaxed by a learned potential and then loosely by DFT, which in a few left the potential's cell as it was.", "The states at the Fermi level are averaged over about 0.1 eV.", "The formation energy is relative to hcp Ho (taken without spin, though weak 5d moments would lower it by about 20 meV per atom), fcc Pt and diamond Si.", "Our list of phases has no other structure of this formula, so none was compared.", "Ho is calculated as trivalent, with its 4f electrons held in the core, so their moment and levels are left out. Its PAW file is pslibrary's, regenerated with an added f projector that was set by agreement with VASP.", "Holding 4f in the core leaves false steps in formation energy from one lanthanide to the next. The energy above the hull mostly cancels these steps. A frozen 4f shell overstates the lanthanides' contraction. In our r²SCAN tests against measured cells, insulators' volumes were typically 2% too large with Pr or Nd and 1 to 2% too small with Dy to Tm, against 0.5% too large with Y, La or Lu.", "Its values with spin–orbit coupling are our DFT code's without it, plus the changes that VASP finds in r²SCAN, since our DFT code can't add it with our PAW files that hold 4f electrons in the core."], "structure": {"cell": {"a": 7.257, "b": 6.917, "c": 5.489}, "sites": [["Ho", "4c", 0.0262, 0.25, 0.1376], ["Pt", "8d", 0.1815, 0.0507, 0.5908], ["Si", "4c", 0.3792, 0.25, 0.8632]], "relaxed_in": "r²SCAN", "before_relaxation": {"source": "a calculated one from the Materials Project", "space_group": "Pnma", "cell": {"a": 7.263, "b": 6.919, "c": 5.491}, "sites": [["Ho", "4c", 0.0261, 0.25, 0.1373], ["Pt", "8d", 0.1815, 0.0506, 0.5909], ["Si", "4c", 0.3789, 0.25, 0.8638]]}}, "values": {"formation_energy_eV_per_atom": -1.272, "energy_above_hull_meV_per_atom": 0, "band_gap_eV": 0.0, "states_at_fermi_level_per_eV_per_atom": 0.36, "unenhanced_sommerfeld_coefficient_mJ_per_K2_per_mol_of_atoms": 0.84, "density_g_per_cm3": 14.06, "volume_Å3_per_atom": 17.22, "magnetic_order_without_4f_moments": "none", "formation_energy_with_spin_orbit_eV_per_atom": -1.24, "band_gap_with_spin_orbit_eV": 0.0, "states_at_fermi_level_with_spin_orbit_per_eV_per_atom": 0.35, "dimensions_of_bonding": 3, "is_polar": false, "nearest_neighbours_Å": {"Pt–Si": 2.47, "Ho–Si": 2.94}, "neighbours": {"Ho": "3 Si (1 at 2.94, 1 at 2.95 and 1 at 2.97 Å) and 8 Pt at 2.97 to 3.12 Å", "Pt": "3 Si (1 at 2.47, 1 at 2.49 and 1 at 2.60 Å), 4 Pt (1 at 2.76, 1 at 2.90 and 2 at 3.00 Å) and 4 Ho at 2.97 to 3.12 Å", "Si": "6 Pt (2 at 2.47, 2 at 2.49 and 2 at 2.60 Å) and 3 Ho (1 at 2.94, 1 at 2.95 and 1 at 2.97 Å)"}, "shortest_distances_of_other_pairs_Å": {"Ho–Ho": 3.79, "Si–Si": 3.84}, "lowest_mixture_of_other_formulas": [{"formula": "Ho2Pt3Si2", "space_group": "Pbam", "share_of_atoms": 0.438, "formation_energy_eV_per_atom": -1.326, "structure_is_by_analogy": true}, {"formula": "Ho3Pt7Si2", "space_group": "Cmmm", "share_of_atoms": 0.375, "formation_energy_eV_per_atom": -1.27, "structure_is_by_analogy": true}, {"formula": "HoPt3Si2", "space_group": "C2/m", "share_of_atoms": 0.188, "formation_energy_eV_per_atom": -1.113, "structure_is_from": "Alexandria"}], "energy_above_that_mixture_meV_per_atom": -7}, "notes_on_the_results": {"notes": ["The relaxed crystal is itself among the listed phases, one from the Materials Project, and the Materials Project or the COD lists a sample in its space group.", "No lower state came from starting with parallel or opposed spins."]}, "run_times": {"relaxation_and_ground_state": ["Our DFT code, r²SCAN single point, 3 runs (16 atoms): from 15 s (120 k-points, light settings) to 23 s (128 k-points, light settings) on 4 vCPUs (AMD EPYC), summing to 55 s.", "Our DFT code, r²SCAN single point, 9 runs: from 11 s (16 atoms, 120 k-points, spin-polarised, light settings) to 42 s (32 atoms, 64 k-points, spin-polarised, light settings) on 16 vCPUs (AMD EPYC), summing to 3.3 min.", "Our DFT code, r²SCAN relaxation (16 atoms, 160 k-points, 6 steps): 17 s on 16 vCPUs (AMD EPYC).", "Our DFT code, r²SCAN single point with band energies (16 atoms, 160 k-points, bands at 170 k-points): 26 s on 16 vCPUs (AMD EPYC)."]}}